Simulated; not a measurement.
{"formula": "KTlGa2Cl8", "space_group": "R-3", "property": "electric field gradients and quadrupole couplings", "method": {"name": "r²SCAN+rVV10", "program": "dft", "known_error": "In our tests on 74 crystals, 83 quadrupole couplings of various elements lay typically 10% from the measured ones, and within 25% four times in five, though small ones can be far off."}, "notes": ["The gradients are for atoms at rest. Vzz is the tensor's principal value of largest size. A coupling is the size of eQVzz/h, for the isotope's tabulated quadrupole moment Q (Stone, IAEA, INDC(NDS)-0833, 2021). A site's number counts its element's sites in the structure's order.", "Spin–orbit coupling is left out, which can move the gradients at and beside Tl. In our tests it moved some heavy elements' by next to nothing, and Bi's in Bi₂Se₃ by over half.", "We haven't compared a gradient at Tl with measurement, so the known error doesn't cover it.", "The remaining notes are on the crystal's structure and ground state.", "Without spin–orbit coupling, the gap in r²SCAN+rVV10 of a halide of Tl or Pb is typically about 10% too narrow.", "With spin–orbit coupling a gap in r²SCAN+rVV10 is usually too narrow, so it needn't be nearer the real one than the gap without."], "structure": {"cell": {"a": 6.613, "c": 26.874}, "sites": [["K", "3a", 0, 0, 0], ["Tl", "3b", 0, 0, 0.5], ["Ga", "6c", 0, 0, 0.2409], ["Cl", "6c", 0, 0, 0.1601], ["Cl", "18f", -0.0056, 0.3945, 0.935]], "relaxed_in": "r²SCAN+rVV10", "starting_structure": "a calculated one from the Alexandria database"}, "values": {"sites": {"K": {"Vzz_1e21_V_per_m2": 0.11, "asymmetry": 0.0, "isotope": "39K", "quadrupole_coupling_size_MHz": 0.16, "highest_NQR_line_MHz": 0.08}, "Tl": {"Vzz_1e21_V_per_m2": -6.57, "asymmetry": 0.0}, "Ga": {"Vzz_1e21_V_per_m2": -0.85, "asymmetry": 0.0, "isotope": "69Ga", "quadrupole_coupling_size_MHz": 3.52, "highest_NQR_line_MHz": 1.76}, "Cl1": {"Vzz_1e21_V_per_m2": 16.8, "asymmetry": 0.0, "Vzz_axis": "along c (towards a neighbouring Ga)", "isotope": "35Cl", "quadrupole_coupling_size_MHz": 33.2, "highest_NQR_line_MHz": 16.6}, "Cl2": {"Vzz_1e21_V_per_m2": 16.2, "asymmetry": 0.2, "Vzz_axis": "towards a neighbouring Ga", "isotope": "35Cl", "quadrupole_coupling_size_MHz": 31.9, "highest_NQR_line_MHz": 16.1}}}, "ground_state": {"method": "r²SCAN+rVV10", "program": "dft", "energy_above_hull_meV_per_atom": 7, "magnetic_order": "none"}, "notes_on_the_results": {"notes": ["By Löwdin's projections, Cl1's p orbital along the axis of Vzz holds 1.62 electrons, and the two across it 1.90 each on average; Cl2's p orbital along the axis of Vzz holds 1.63 electrons, and the two across it 1.90 each on average. These counts move charge from anions to cations, so they compare only between sites with like neighbours, and to about 0.03 electron. In our tests such counts followed large changes of a gradient, but not always those of about 10%."]}, "run_times": {"this_property": ["r²SCAN+rVV10 single point with electric field gradients (12 atoms, 196 k-points): 9 s on 16 vCPUs (Intel Xeon).", "r²SCAN+rVV10 single point (12 atoms, 196 k-points): 13 s on 16 vCPUs (Intel Xeon).", "Together these used 5.9 vCPU-minutes."]}}